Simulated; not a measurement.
{"formula": "BaAl2Ge2O8", "space_group": "C2/c", "property": "dielectric response", "method": {"name": "r²SCAN perturbation theory, at 0 K", "program": "dft", "known_error": "In our tests against measurements, in r²SCAN, electronic permittivities of main-group and closed-shell compounds were typically 4% too high (65 crystals), and static ones under 20 were 4% off (85, mostly measured at room temperature)."}, "notes": ["The indices and the reflectance, at normal incidence, hold well below the gap and above the vibrations, and the polarisability is by Clausius and Mossotti's relation. A single permittivity is a mean over directions, and the single index and the reflectance follow from the mean electronic permittivity. The principal indices are listed lowest first, and the birefringence is their spread.", "Tensors have x along a and y in the plane of a and b, and a Born tensor is that of the atom at its site's listed position, with a row for each direction of the field. An element's sites are numbered in the structure's order.", "The listed frequencies are harmonic, at Γ and transverse, with each degenerate set given once. Stability away from Γ wasn't calculated.", "The remaining notes are on the crystal's structure and ground state.", "A real form can lie above another if it is made at high pressure or temperature. DFT can also misrank two forms, as r²SCAN puts rutile above anatase, and hcp Co above bcc.", "The gap in r²SCAN is typically 20 to 30% too narrow, by our tests."], "values": {"static_permittivity": 7.55, "electronic_permittivity": 2.69, "ionic_permittivity": 4.86, "refractive_index": 1.64, "principal_refractive_indices": [1.632, 1.64, 1.648], "birefringence": 0.016, "reflectance_below_the_gap": 0.059, "electronic_polarisability_Å3_per_formula_unit": 17.0, "static_permittivity_tensor": [[8.34, 0, 1.35], [0, 7.45, 0], [1.35, 0, 6.86]], "electronic_permittivity_tensor": [[2.69, 0, -0.03], [0, 2.69, 0], [-0.03, 0, 2.7]], "born_charges_e": [{"site": "Ba", "mean": 2.67, "tensor": [[2.6, -0.08, -0.15], [0.02, 2.63, 0.01], [-0.16, -0.03, 2.77]]}, {"site": "Al1", "mean": 2.7, "tensor": [[2.7, -0.06, -0.04], [-0.02, 2.75, 0.14], [0.02, 0.02, 2.64]]}, {"site": "Al2", "mean": 2.69, "tensor": [[2.73, -0.19, -0.02], [-0.08, 2.63, 0.02], [-0.07, 0.3, 2.7]]}, {"site": "Ge1", "mean": 3.11, "tensor": [[3.06, -0.07, -0.05], [-0.01, 3.18, -0.03], [-0.02, -0.02, 3.09]]}, {"site": "Ge2", "mean": 3.07, "tensor": [[3.15, 0.18, 0.01], [0.19, 3.0, -0.03], [0, -0.18, 3.07]]}, {"site": "O1", "mean": -1.77, "tensor": [[-2.5, -0.18, 0.12], [-0.23, -1.46, 0.24], [0.03, 0.19, -1.36]]}, {"site": "O2", "mean": -1.76, "tensor": [[-2.44, 0.22, 0.14], [0.23, -1.46, -0.24], [0.11, -0.24, -1.39]]}, {"site": "O3", "mean": -1.87, "tensor": [[-1.46, 0.08, 0.35], [0.04, -2.47, -0.06], [0.34, -0.03, -1.67]]}, {"site": "O4", "mean": -1.69, "tensor": [[-1.36, -0.25, 0.27], [-0.28, -2.22, 0.28], [0.3, 0.35, -1.49]]}, {"site": "O5", "mean": -1.71, "tensor": [[-1.36, 0.25, 0.26], [0.28, -2.34, -0.31], [0.23, -0.2, -1.42]]}, {"site": "O6", "mean": -1.76, "tensor": [[-1.42, -0.19, -0.14], [-0.21, -1.34, 0.28], [-0.15, 0.33, -2.53]]}, {"site": "O7", "mean": -1.8, "tensor": [[-1.44, 0.19, -0.24], [0.15, -1.37, -0.3], [-0.17, -0.3, -2.6]]}, {"site": "O8", "mean": -1.87, "tensor": [[-2.27, -0.05, -0.52], [-0.11, -1.52, -0.06], [-0.46, -0.05, -1.82]]}], "infrared_active_frequencies_cm-1": [46, 63, 65, 73, 77, 90, 96, 98, 109, 111, 118, 137, 140, 149, 151, 158, 166, 176, 183, 204, 209, 218, 224, 235, 239, 257, 263, 272, 277, 282, 287, 290, 303, 309, 322, 323, 336, 337, 358, 381, 386, 393, 407, 437, 449, 449, 456, 492, 504, 536, 541, 573, 579, 582, 590, 621, 622, 637, 647, 832, 833, 838, 847, 879, 887, 892, 896, 921, 927, 928, 935, 959, 965, 975, 980], "permittivity_that_each_adds": [0.01, 1.27, 0.01, 0.02, 0.15, 0.01, 0.55, 0.01, 0.02, 0.09, 0.4, 0.08, 0.02, 0.01, 0.0, 0.01, 0.0, 0.0, 0.0, 0.0, 0.01, 0.01, 0.02, 0.01, 0.13, 0.07, 0.0, 0.02, 0.21, 0.32, 0.01, 0.1, 0.09, 0.06, 0.0, 0.0, 0.0, 0.01, 0.0, 0.03, 0.04, 0.02, 0.0, 0.02, 0.05, 0.03, 0.18, 0.01, 0.01, 0.07, 0.07, 0.0, 0.02, 0.0, 0.0, 0.0, 0.04, 0.05, 0.0, 0.17, 0.12, 0.05, 0.01, 0.06, 0.0, 0.01, 0.0, 0.0, 0.05, 0.0, 0.0, 0.02, 0.0, 0.01, 0.0], "other_optical_frequencies_cm-1": [48, 60, 64, 68, 71, 85, 86, 92, 99, 104, 106, 107, 118, 120, 123, 124, 143, 149, 153, 153, 172, 173, 182, 206, 211, 216, 216, 243, 248, 260, 262, 268, 273, 286, 291, 313, 319, 328, 332, 340, 352, 356, 376, 394, 402, 419, 449, 457, 463, 469, 511, 515, 533, 549, 578, 586, 587, 599, 625, 626, 647, 668, 829, 832, 835, 858, 873, 875, 888, 890, 895, 924, 931, 937, 937, 957, 975, 980], "highest_polar_longitudinal_frequency_cm-1": 1004}, "structure": {"cell": {"a": 13.64, "b": 13.405, "c": 8.829, "beta": 100.95}, "sites": [["Ba", "8f", 0.1843, 0.2497, 0.2112], ["Al", "8f", 0.0769, 0.1308, 0.5255], ["Al", "8f", 0.1367, 0.4305, 0.8914], ["Ge", "8f", 0.0769, 0.3677, 0.5228], ["Ge", "8f", 0.1389, 0.0693, 0.8946], ["O", "8f", 0.0518, 0.3742, 0.9916], ["O", "8f", 0.0524, 0.1238, 0.9919], ["O", "8f", 0.1053, 0.2489, 0.4606], ["O", "8f", 0.1226, 0.4408, 0.3889], ["O", "8f", 0.1267, 0.059, 0.3921], ["O", "8f", 0.142, 0.1192, 0.7142], ["O", "8f", 0.1425, 0.3809, 0.7107], ["O", "8f", 0.249, 0.3826, 0.9987]], "relaxed_in": "r²SCAN", "starting_structure": "a measured one from the Crystallography Open Database"}, "ground_state": {"method": "r²SCAN", "program": "dft", "energy_above_hull_meV_per_atom": 8, "magnetic_order": "none"}, "notes_on_the_results": {"notes": ["Of the 4.86 that the ions add to the mean permittivity, 1.27 comes from the vibration at 63 cm⁻¹ (kinetic energy 58% Ba, 23% O and 14% Ge), 0.55 from that at 96 cm⁻¹ (54% Ba, 27% O and 15% Ge) and 0.40 from that at 118 cm⁻¹ (55% Ba, 25% O and 12% Ge). The polar vibrations' mean frequency, weighted by what each adds and taken over inverse squares, is 102 cm⁻¹.", "The lowest optical vibration's kinetic energy is 56% Ba, 22% O and 17% Ge, and the highest one's 85% O and 14% Al.", "The structure's symmetry forbids piezoelectricity.", "The remaining notes are on the crystal's structure and ground state.", "The crystal lies 8 meV per atom above another structure of this formula, one built by analogy with a form of BaAl₂Si₂O₈, in space group P2_1/c."]}, "run_times": {"this_property": ["r²SCAN DFPT Γ-point phonons, permittivity and Born charges with their ground state (52 atoms, 12 k-points, further k-points of its own for the field's response): 3.9 min on 16 vCPUs (AMD EPYC)."]}}